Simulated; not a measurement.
{"material": "Zr(0001) on O-ended PdCoO₂(0001) (delafossite structure)", "family": "metal films on ceramics with which they would react", "design": {"metal": "Zr(0001)", "substrate": "PdCoO2(0001):O"}, "interface": "Zr(0001) on O-ended PdCoO₂(0001) (delafossite structure)", "metal_structure": "hcp", "model": "A clean film on a clean face, at 0 K. It is strained to a common cell with at least six of its atoms to a layer, and never to a smaller one or a multiple of that, even where the two lattices match, so it usually meets the face at many different sites. The work of adhesion is the work to part them, or twice the metal's surface energy if that is less. The contact angle follows from it by the Young–Dupré equation.", "method": "r²SCAN+rVV10 with PAW at 450 eV, in the DFT code. The learned potential PET-MAD searched for the face's reconstruction and the film's placing, and DFT relaxed the lowest that it found, with the ceramic's lower half held and the film's outer layers rigid. There is no dipole correction. Each material's crystal and surface energy, and an insulator's band edges, were calculated once beforehand, and aren't among this design's timed runs.", "check_against_measurements": {"summary": "This method failed its check. On 45 pairs that would react, changes in the work of adhesion were 1.3 J/m² from those of liquid drops, mostly read at second hand, where 0.45 was allowed and predicting none gives 0.94. Under half of the large changes had the right sign. The drops' works were divided by 0.78, for temperature. A real drop lies on the products of its reaction, while this film lies on the unreacted crystal. The angle was not scored, and the height and any barrier are unchecked.", "properties": {}}, "warnings": ["This face's ending names its highest atoms, or an ionic crystal's highest cation, which needn't make up its whole outer plane."], "caution": "Some of these results are doubtful; see the notes after them.", "work_of_adhesion_J_per_m2": 3.9, "work_to_part_J_per_m2": 5.98, "work_to_part_before_sides_relax_J_per_m2": 7.39, "work_to_part_by_PET_MAD_J_per_m2": 5.23, "given_back_as_sides_relax_J_per_m2": {"film": 0.1, "ceramic": 1.3}, "contact_angle_degrees": 0, "metal_surface_energy_J_per_m2": 1.95, "ceramic_surface_energy_mean_of_both_faces_J_per_m2": 2.5, "first_layer_above_highest_ceramic_atom_angstrom": 1.51, "first_layer_to_nearest_ceramic_atom": {"Zr–Pd": {"least_angstrom": 5.76, "mean_angstrom": 5.89, "film_atoms": 7, "film_atoms_near_the_least": 6, "near_means_within_angstrom": 0.35}, "Zr–O": {"least_angstrom": 2.02, "mean_angstrom": 2.12, "film_atoms": 7, "film_atoms_near_the_least": 7, "near_means_within_angstrom": 0.35}, "Zr–Co": {"least_angstrom": 2.85, "mean_angstrom": 3.04, "film_atoms": 7, "film_atoms_near_the_least": 6, "near_means_within_angstrom": 0.35}}, "in_the_top_angstrom_of_a_cell_of_the_bare_face": "1 O and 1 Co", "area_angstrom2": 61.7, "film_principal_strains": [-0.0133, -0.0133], "angle_as_laid_between_film_shortest_in_plane_bond_and_face_shortest_repeat_degrees": 19.1, "k_mesh": [4, 4, 1], "crystals": ["PdCoO₂ is indexed in R-3m, with a = 2.814 Å, c = 17.721 Å, as DFT relaxed it. It started from the Materials Project's entry mp-18919, which PET-MAD relaxed first."], "structure_relaxed_by_PET_MAD": {"cell_angstrom": [[8.441, 0.0, 0.0], [-4.221, 7.31, 0.0], [0.0, 0.0, 30.561]], "elements": ["Pd", "Pd", "Pd", "Pd", "Pd", "Pd", "Pd", "Pd", "Pd", "O", "O", "O", "O", "O", "O", "O", "O", "O", "Co", "Co", "Co", "Co", "Co", "Co", "Co", "Co", "Co", "O", "O", "O", "O", "O", "O", "O", "O", "O", "Pd", "Pd", "Pd", "Pd", "Pd", "Pd", "Pd", "Pd", "Pd", "O", "O", "O", "O", "O", "O", "O", "O", "O", "Co", "Co", "Co", "Co", "Co", "Co", "Co", "Co", "Co", "O", "O", "O", "O", "O", "O", "O", "O", "O", "Zr", "Zr", "Zr", "Zr", "Zr", "Zr", "Zr", "Zr", "Zr", "Zr", "Zr", "Zr", "Zr", "Zr", "Zr", "Zr", "Zr", "Zr", "Zr", "Zr", "Zr", "Zr", "Zr", "Zr", "Zr", "Zr", "Zr", "Zr"], "positions_angstrom": [[1.41, 0.816, 5.5], [0.003, 3.253, 5.5], [-1.404, 5.69, 5.5], [4.223, 0.816, 5.5], [2.816, 3.253, 5.5], [1.41, 5.69, 5.5], [7.037, 0.816, 5.5], [5.63, 3.253, 5.5], [4.223, 5.69, 5.5], [1.407, 0.813, 7.548], [0.001, 3.249, 7.548], [-1.406, 5.686, 7.548], [4.221, 0.813, 7.548], [2.814, 3.249, 7.548], [1.407, 5.686, 7.548], [7.035, 0.813, 7.548], [5.628, 3.249, 7.548], [4.221, 5.686, 7.548], [0.0, 0.0, 8.507], [-1.406, 2.437, 8.507], [-2.813, 4.874, 8.507], [2.814, 0.0, 8.507], [1.407, 2.437, 8.507], [0.0, 4.874, 8.507], [5.628, 0.0, 8.507], [4.221, 2.437, 8.507], [2.814, 4.874, 8.507], [0.0, 1.624, 9.472], [-1.407, 4.061, 9.472], [-2.814, 6.498, 9.472], [2.814, 1.624, 9.472], [1.407, 4.061, 9.472], [0.0, 6.498, 9.472], [5.627, 1.624, 9.472], [4.22, 4.061, 9.472], [2.814, 6.498, 9.472], [0.004, 1.622, 11.454], [-1.411, 4.057, 11.462], [-2.818, 6.488, 11.455], [2.817, 1.62, 11.467], [1.406, 4.058, 11.462], [-0.003, 6.496, 11.462], [5.623, 1.627, 11.467], [4.214, 4.053, 11.467], [2.808, 6.5, 11.455], [0.014, 1.62, 13.464], [-1.41, 4.053, 13.493], [-2.826, 6.474, 13.464], [2.824, 1.612, 13.499], [1.399, 4.059, 13.492], [-0.008, 6.49, 13.493], [5.62, 1.636, 13.5], [4.201, 4.046, 13.499], [2.796, 6.508, 13.465], [1.404, 0.785, 14.406], [0.015, 3.241, 14.397], [-1.423, 5.661, 14.4], [4.218, 0.803, 14.436], [2.803, 3.243, 14.436], [1.39, 5.7, 14.398], [7.044, 0.821, 14.407], [5.624, 3.248, 14.438], [4.194, 5.688, 14.407], [-0.006, -0.003, 15.46], [-1.36, 2.442, 15.536], [-2.908, 4.842, 15.56], [2.787, -0.053, 15.537], [1.474, 2.369, 15.561], [-0.008, 4.873, 15.75], [5.64, 0.094, 15.564], [4.217, 2.436, 15.838], [2.772, 4.914, 15.539], [11.306, 1.227, 17.206], [8.774, 3.131, 17.178], [9.773, 6.036, 17.181], [5.942, 1.87, 17.21], [12.284, 4.216, 17.21], [4.216, 7.314, 17.489], [6.755, 5.453, 17.183], [6.075, 6.968, 19.872], [7.825, 1.769, 19.872], [8.449, 4.872, 19.851], [13.237, 0.638, 19.692], [10.822, 2.846, 19.69], [11.451, 5.888, 19.871], [5.501, 3.832, 19.693], [11.454, 1.057, 22.492], [9.042, 3.146, 22.492], [9.645, 6.279, 22.492], [6.028, 2.102, 22.492], [12.057, 4.19, 22.492], [4.219, 7.323, 22.492], [6.631, 5.234, 22.492], [6.028, 6.975, 25.061], [7.836, 1.753, 25.061], [8.44, 4.886, 25.061], [13.263, 0.709, 25.061], [10.851, 2.798, 25.061], [11.454, 5.931, 25.061], [5.425, 3.842, 25.061]]}, "structure_relaxed_by_DFT": {"cell_angstrom": [[8.441, 0.0, 0.0], [-4.221, 7.31, 0.0], [0.0, 0.0, 30.561]], "elements": ["Pd", "Pd", "Pd", "Pd", "Pd", "Pd", "Pd", "Pd", "Pd", "O", "O", "O", "O", "O", "O", "O", "O", "O", "Co", "Co", "Co", "Co", "Co", "Co", "Co", "Co", "Co", "O", "O", "O", "O", "O", "O", "O", "O", "O", "Pd", "Pd", "Pd", "Pd", "Pd", "Pd", "Pd", "Pd", "Pd", "O", "O", "O", "O", "O", "O", "O", "O", "O", "Co", "Co", "Co", "Co", "Co", "Co", "Co", "Co", "Co", "O", "O", "O", "O", "O", "O", "O", "O", "O", "Zr", "Zr", "Zr", "Zr", "Zr", "Zr", "Zr", "Zr", "Zr", "Zr", "Zr", "Zr", "Zr", "Zr", "Zr", "Zr", "Zr", "Zr", "Zr", "Zr", "Zr", "Zr", "Zr", "Zr", "Zr", "Zr", "Zr", "Zr"], "positions_angstrom": [[1.41, 0.816, 5.5], [0.003, 3.253, 5.5], [-1.404, 5.69, 5.5], [4.223, 0.816, 5.5], [2.816, 3.253, 5.5], [1.41, 5.69, 5.5], [7.037, 0.816, 5.5], [5.63, 3.253, 5.5], [4.223, 5.69, 5.5], [1.407, 0.813, 7.548], [0.001, 3.249, 7.548], [-1.406, 5.686, 7.548], [4.221, 0.813, 7.548], [2.814, 3.249, 7.548], [1.407, 5.686, 7.548], [7.035, 0.813, 7.548], [5.628, 3.249, 7.548], [4.221, 5.686, 7.548], [0.0, 0.0, 8.507], [-1.406, 2.437, 8.507], [-2.813, 4.874, 8.507], [2.814, 0.0, 8.507], [1.407, 2.437, 8.507], [0.0, 4.874, 8.507], [5.628, 0.0, 8.507], [4.221, 2.437, 8.507], [2.814, 4.874, 8.507], [0.0, 1.624, 9.472], [-1.407, 4.061, 9.472], [-2.814, 6.498, 9.472], [2.814, 1.624, 9.472], [1.407, 4.061, 9.472], [0.0, 6.498, 9.472], [5.627, 1.624, 9.472], [4.22, 4.061, 9.472], [2.814, 6.498, 9.472], [0.002, 1.625, 11.459], [-1.412, 4.062, 11.47], [-2.817, 6.494, 11.459], [2.819, 1.621, 11.474], [1.406, 4.058, 11.47], [0.0, 6.5, 11.47], [5.625, 1.632, 11.474], [4.212, 4.057, 11.474], [2.809, 6.501, 11.459], [0.011, 1.635, 13.458], [-1.41, 4.059, 13.488], [-2.816, 6.481, 13.458], [2.829, 1.62, 13.5], [1.407, 4.063, 13.487], [-0.006, 6.5, 13.487], [5.62, 1.644, 13.5], [4.204, 4.048, 13.5], [2.795, 6.506, 13.458], [1.411, 0.795, 14.403], [0.016, 3.254, 14.411], [-1.417, 5.668, 14.411], [4.224, 0.806, 14.45], [2.801, 3.248, 14.45], [1.39, 5.701, 14.411], [7.043, 0.828, 14.403], [5.627, 3.258, 14.45], [4.198, 5.689, 14.403], [-0.004, 0.0, 15.392], [-1.349, 2.458, 15.514], [-2.88, 4.862, 15.521], [2.798, -0.063, 15.515], [1.446, 2.389, 15.521], [-0.002, 4.874, 15.727], [5.645, 0.06, 15.519], [4.218, 2.436, 15.743], [2.762, 4.917, 15.515], [11.334, 1.185, 17.216], [8.829, 3.142, 17.242], [9.746, 6.078, 17.239], [5.969, 1.915, 17.22], [12.241, 4.214, 17.216], [4.22, 7.314, 17.413], [6.745, 5.404, 17.242], [6.054, 6.97, 19.876], [7.819, 1.76, 19.875], [8.442, 4.874, 19.862], [13.215, 0.649, 19.721], [10.84, 2.851, 19.719], [11.45, 5.893, 19.874], [5.492, 3.807, 19.72], [11.452, 1.05, 22.481], [9.041, 3.139, 22.481], [9.644, 6.272, 22.481], [6.026, 2.094, 22.481], [12.055, 4.183, 22.481], [4.217, 7.316, 22.481], [6.629, 5.227, 22.481], [6.026, 6.968, 25.05], [7.835, 1.746, 25.05], [8.438, 4.879, 25.05], [13.261, 0.702, 25.05], [10.849, 2.79, 25.05], [11.452, 5.923, 25.05], [5.423, 3.835, 25.05]]}, "work_of_adhesion_is_capped": "The calculated work to part is larger than the metal's own work of cohesion, so the work of adhesion is the latter. The work to part is the interface's, and a margin of under about 0.1 J/m² doesn't settle which would break first.", "notes_on_the_results": {"known_limit": "There is no Hubbard U, and no spin unless the metal is a magnet, so the oxide's metal ions at the cut face may be poorly described. ", "warnings": ["The ceramic's top, from which the height is taken, is at its highest O, and 0.42 Å above the bare face's. Of the atoms in its outer 1 Å, 8 of 9 O have risen by 0.19 to 0.42 Å. The rest have kept their heights within 0.1 Å.", "By PET-MAD's energies of known phases, these two would react, by 1.43 eV an atom. This is their contact before any new phase has grown."]}, "run_times": ["search of a film's placings with PET-MAD (100 atoms): 74 s on 16 vCPUs (AMD EPYC).", "r²SCAN+rVV10 relaxation of a slab, 5 runs (28 to 100 atoms): 38 to 577 s each on 16 vCPUs (AMD EPYC, Intel Xeon)."]}